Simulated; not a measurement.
{"material": "amorphous SiO₂/largely crystalline HfO₂ with an oxide layer of 75% Al and 25% Po", "family": "dipole layers between amorphous silica and largely crystalline hafnia", "design": {"dopant": "Po", "codopant": "Al", "share": 75}, "added_cations_1e14_per_cm2": {"Al": 5.44, "Po": 1.81}, "method": "Learned potentials made this structure. NEP89 quenched the two films, and PET-MAD relaxed them, and then, with every mass set to 25 u, melted the middle of the stack at 5000 K, held it at 3200 K for 4.5 ps, cooled it to 1400 K in 9 ps and then to 100 K, and relaxed it. r²SCAN at 500 eV (PAW, Γ point, dipole correction) then relaxed it for up to 12 steps, towards 0.12 eV/Å. Atoms tagged 0 stayed where the potentials put them, and those tagged 2 moved as one body. The undoped stacks' and crystalline oxides' values were calculated beforehand in the DFT code, with the same PAW files. A threshold shift is the vacuum step of a blank, which is the same stack with a layer of HfO₂, less this stack's.", "check_against_measurements": "This method missed its check: for six elements, differences between mean shifts were 0.32 V off, where 0.25 was allowed and predicting no change gives 0.44. That supports a large change's direction, and not its size. The other quantities are unchecked. Measured with Al alone, in other stacks: +40 mV for each 10¹⁴/cm² (Suarez-Segovia et al., IEEE Electron Device Letters), and +0.12 V for 0.56 nm of its oxide (Zheng et al., IEEE Transactions on Electron Devices, 2022). No measured shift was compared for Po.", "limits": "There is no silicon channel, gate metal or fixed charge, and the layer was put at the interface by hand. The potentials have no explicit long-range electrostatics. PET-MAD's energies favour large dipoles more than r²SCAN's do, so it probably exaggerates differences between layers. The slab's free faces can set its gap. The melt's height is fixed by an assumed volume for each oxide, which the added thickness mostly repeats.", "note": "This is one small glass. Its step scatters from glass to glass by 0.6 to 1.2 V, depending on the layer, so only the mean of many is a prediction. A state's shares are as the DFT code divides it among the atoms, and another division would give other shares.", "zero_of_the_shifts": "The blank only adds HfO₂ to HfO₂, which should shift nothing, yet its vacuum step lies 0.26 ± 0.05 V from that of the stack with no layer, for an unknown cause. So the zero of these shifts is unsure by about that much, and those from the blank were mostly more negative than the measured ones.", "threshold_shift_of_all_cells_V": {"mean": -0.368, "standard_error": 0.079, "cells": 126, "mean_from_the_stack_with_no_layer": -0.106}, "r2SCAN": {"vacuum_step_hafnia_less_silica_eV": -1.835, "slab_gap_eV": 4.165, "highest_filled_state_shares": {"Si": 0.01, "O": 0.88, "Hf": 0.04, "Al": 0.0, "Po": 0.08}, "lowest_empty_state_shares": {"Si": 0.0, "O": 0.42, "Hf": 0.42, "Al": 0.0, "Po": 0.16}, "threshold_shift_V": 0.442, "largest_force_left_eV_per_angstrom": 0.068, "dopants": {"Al": {"effective_coordination_number": 3.89, "oxygen_bond_angstrom": 1.765, "share_of_its_oxygens_on_Si": 0.39, "share_of_its_oxygens_on_Hf": 0.5}, "Po": {"effective_coordination_number": 4.11, "oxygen_bond_angstrom": 2.078, "share_of_its_oxygens_on_Si": 0.11, "share_of_its_oxygens_on_Hf": 0.67}}, "Si_O_Si_bridges": 41, "oxygens_on_one_Si": 14, "O_O_bonds": 0}, "structure_from_the_learned_potentials": {"cell_angstrom": [10.5, 10.5, 28.0], "elements": "Si O O O O O O O O O Si Si O Si O O O O O Si O O Si Si Si O O Si O O O O O Si Si Si Si O O O Si O Si O O Si O Si O O O O O O O Si Si O O Si O Si Si O O Si O O O O O Si Hf Hf O Hf Hf O O O Hf O Hf O O O O O O O O O O O Hf Hf O O O O O O O O O O O Hf O O O Hf O Hf Hf O Hf O O Hf O Hf Hf O O Hf O O Hf O O Hf Hf O Hf O O O Hf O Hf O O Hf O Al Po O O O Al O Po O Al Al O O O O Al O Al O O", "tags": "010010000000111110100001100110100011110101010110101010110010011000011110111212122212222222211122112221121221121212111212122211122111212111121221111111111111111111111", "positions_angstrom": [[1.001, 0.464, 6.002], [0.975, 8.992, 9.495], [0.733, 9.462, 5.375], [10.414, 1.648, 5.66], [5.688, 1.177, 17.833], [9.079, 9.995, 8.339], [3.467, 5.588, 7.214], [7.79, 6.24, 5.014], [2.524, 7.428, 5.388], [0.857, 7.606, 7.326], [3.625, 1.691, 6.465], [9.263, 5.832, 5.596], [1.112, 0.217, 12.964], [4.063, 0.715, 11.406], [5.343, 1.714, 11.779], [6.034, 4.236, 11.021], [7.506, 6.57, 11.263], [1.061, 4.887, 7.563], [0.276, 8.097, 11.766], [0.24, 6.236, 7.956], [2.949, 3.075, 6.952], [9.174, 3.035, 7.693], [0.988, 7.881, 5.724], [7.51, 4.972, 11.069], [2.306, 5.262, 10.796], [4.939, 6.402, 5.065], [7.831, 2.153, 5.636], [1.067, 1.145, 11.639], [0.002, 6.593, 9.496], [4.55, 7.909, 7.146], [4.93, 2.271, 9.412], [6.599, 3.22, 7.693], [0.977, 0.293, 7.607], [2.572, 4.368, 7.826], [5.971, 2.672, 10.597], [0.149, 10.273, 8.938], [2.884, 6.438, 14.821], [7.428, 9.008, 10.185], [10.41, 6.859, 5.004], [0.636, 8.71, 14.765], [3.802, 6.824, 6.181], [7.462, 2.373, 9.945], [9.294, 2.764, 6.07], [8.183, 4.71, 9.584], [5.089, 1.95, 5.798], [6.526, 7.764, 10.731], [2.699, 4.39, 9.455], [7.906, 3.385, 8.67], [2.63, 1.382, 11.14], [3.947, 0.714, 7.699], [4.804, 2.188, 14.634], [9.305, 6.053, 7.22], [0.21, 0.745, 10.268], [6.349, 5.993, 7.176], [2.381, 6.885, 10.492], [8.094, 4.142, 14.058], [7.565, 9.588, 8.669], [6.233, 4.165, 5.239], [7.206, 6.866, 18.37], [6.339, 5.727, 5.569], [6.504, 0.295, 8.444], [5.008, 0.731, 8.872], [0.915, 7.636, 10.362], [2.498, 0.951, 5.554], [7.126, 8.416, 7.65], [6.422, 2.822, 6.106], [9.533, 4.225, 5.344], [8.165, 4.395, 12.448], [5.683, 7.175, 9.463], [3.077, 4.591, 12.082], [4.511, 10.314, 10.126], [5.906, 7.376, 7.881], [0.256, 5.053, 16.21], [7.243, 6.146, 16.257], [9.108, 5.948, 17.125], [8.902, 6.915, 22.568], [5.472, 7.908, 18.763], [1.898, 8.169, 20.983], [3.324, 1.749, 18.398], [1.901, 0.195, 21.178], [3.651, 9.582, 21.467], [5.401, 8.17, 20.985], [5.289, 2.873, 18.752], [0.154, 5.766, 22.991], [3.651, 2.959, 22.938], [8.901, 5.443, 21.181], [0.151, 8.205, 22.94], [5.399, 2.919, 20.982], [7.147, 2.958, 22.937], [7.15, 8.208, 22.943], [3.652, 0.518, 22.992], [0.282, 9.266, 19.387], [8.512, 2.641, 14.405], [0.654, 3.475, 14.871], [3.651, 4.33, 21.467], [0.151, 9.58, 21.469], [3.648, 6.862, 18.928], [8.518, 9.259, 13.286], [0.152, 2.957, 22.936], [7.15, 0.518, 22.996], [1.901, 2.92, 20.982], [6.917, 9.327, 19.373], [1.358, 5.872, 14.43], [3.652, 5.768, 22.994], [0.217, 0.786, 15.776], [8.9, 8.17, 20.985], [5.403, 0.194, 21.177], [2.01, 8.144, 18.836], [5.375, 6.481, 16.986], [5.4, 5.444, 21.178], [7.691, 0.045, 15.745], [7.15, 9.58, 21.471], [5.017, 3.842, 17.016], [1.902, 6.915, 22.565], [3.751, 0.023, 17.463], [0.471, 1.642, 18.715], [1.358, 4.133, 13.021], [8.9, 0.194, 21.182], [9.024, 5.259, 14.816], [5.402, 1.665, 22.565], [7.174, 3.647, 19.134], [8.901, 1.666, 22.567], [5.4, 6.915, 22.567], [7.149, 5.769, 22.991], [3.728, 9.434, 19.257], [10.445, 10.472, 17.723], [3.688, 4.17, 19.291], [0.152, 0.518, 22.992], [1.902, 1.667, 22.565], [9.007, 8.955, 17.503], [7.449, 7.696, 15.21], [1.854, 3.081, 18.868], [7.15, 4.331, 21.467], [9.638, 3.35, 16.884], [0.152, 4.331, 21.466], [2.723, 6.926, 16.356], [5.576, 8.137, 11.926], [5.334, 9.22, 17.219], [9.076, 2.906, 18.799], [1.904, 5.445, 21.175], [7.161, 10.306, 17.58], [3.647, 8.209, 22.937], [8.9, 2.919, 20.983], [3.69, 5.478, 17.41], [6.631, 4.556, 14.822], [1.336, 10.338, 14.658], [9.258, 7.3, 18.738], [3.494, 7.51, 13.821], [0.103, 4.145, 19.387], [3.781, 5.047, 15.06], [4.46, 0.558, 14.336], [5.585, 9.642, 14.312], [9.839, 7.773, 13.536], [3.06, 0.114, 15.368], [5.034, 3.77, 15.203], [9.909, 2.33, 15.392], [1.892, 4.315, 17.256], [8.628, 1.04, 18.232], [0.779, 5.151, 11.448], [0.79, 6.806, 18.018], [7.313, 9.353, 14.578], [1.861, 9.682, 17.465], [4.592, 8.657, 13.178], [3.884, 10.302, 12.748], [0.564, 2.57, 12.175]]}, "structure_after_r2SCAN": {"cell_angstrom": [10.5, 10.5, 28.0], "elements": "Si O O O O O O O O O Si Si O Si O O O O O Si O O Si Si Si O O Si O O O O O Si Si Si Si O O O Si O Si O O Si O Si O O O O O O O Si Si O O Si O Si Si O O Si O O O O O Si Hf Hf O Hf Hf O O O Hf O Hf O O O O O O O O O O O Hf Hf O O O O O O O O O O O Hf O O O Hf O Hf Hf O Hf O O Hf O Hf Hf O O Hf O O Hf O O Hf Hf O Hf O O O Hf O Hf O O Hf O Al Po O O O Al O Po O Al Al O O O O Al O Al O O", "tags": "010010000000111110100001100110100011110101010110101010110010011000011110111212122212222222211122112221121221121212111212122211122111212111121221111111111111111111111", "positions_angstrom": [[1.001, 0.464, 6.002], [1.008, 8.998, 9.452], [0.733, 9.462, 5.375], [10.414, 1.648, 5.66], [5.776, 0.851, 17.597], [9.079, 9.995, 8.339], [3.467, 5.588, 7.214], [7.79, 6.24, 5.014], [2.524, 7.428, 5.388], [0.857, 7.606, 7.326], [3.625, 1.691, 6.465], [9.263, 5.832, 5.596], [1.127, 0.24, 12.905], [4.097, 0.639, 11.357], [5.389, 1.62, 11.739], [6.042, 4.198, 11.024], [7.539, 6.534, 11.264], [1.061, 4.887, 7.563], [0.418, 8.126, 11.733], [0.24, 6.236, 7.956], [2.949, 3.075, 6.952], [9.174, 3.035, 7.693], [0.988, 7.881, 5.724], [7.517, 4.94, 11.04], [2.373, 5.28, 10.793], [4.939, 6.402, 5.065], [7.831, 2.153, 5.636], [1.108, 1.153, 11.569], [0.043, 6.582, 9.506], [4.55, 7.909, 7.146], [4.937, 2.251, 9.411], [6.599, 3.22, 7.693], [0.977, 0.293, 7.607], [2.572, 4.368, 7.826], [5.99, 2.634, 10.588], [0.149, 10.267, 8.918], [2.966, 6.356, 14.884], [7.428, 8.989, 10.182], [10.41, 6.859, 5.004], [0.706, 8.591, 14.627], [3.802, 6.824, 6.181], [7.484, 2.364, 9.939], [9.294, 2.764, 6.07], [8.173, 4.72, 9.553], [5.089, 1.95, 5.798], [6.557, 7.72, 10.717], [2.694, 4.381, 9.455], [7.906, 3.385, 8.67], [2.681, 1.33, 11.088], [3.947, 0.714, 7.699], [4.777, 2.117, 14.427], [9.305, 6.053, 7.22], [0.219, 0.745, 10.235], [6.349, 5.993, 7.176], [2.459, 6.888, 10.428], [8.193, 3.979, 13.942], [7.565, 9.588, 8.669], [6.233, 4.165, 5.239], [7.292, 6.586, 18.28], [6.339, 5.727, 5.569], [6.504, 0.295, 8.444], [5.012, 0.717, 8.856], [0.994, 7.64, 10.31], [2.498, 0.951, 5.554], [7.126, 8.416, 7.65], [6.422, 2.822, 6.106], [9.533, 4.225, 5.344], [8.229, 4.308, 12.355], [5.705, 7.137, 9.459], [3.183, 4.59, 12.044], [4.53, 10.251, 10.075], [5.906, 7.376, 7.881], [0.308, 4.815, 16.194], [7.328, 5.928, 16.149], [9.107, 5.564, 17.082], [8.996, 6.524, 22.37], [5.533, 7.583, 18.607], [1.992, 7.779, 20.786], [3.436, 1.401, 18.255], [1.995, -0.196, 20.98], [3.745, 9.191, 21.269], [5.494, 7.779, 20.788], [5.383, 2.516, 18.564], [0.248, 5.375, 22.794], [3.745, 2.568, 22.741], [8.995, 5.052, 20.984], [0.245, 7.814, 22.742], [5.493, 2.528, 20.784], [7.241, 2.567, 22.74], [7.244, 7.817, 22.745], [3.746, 0.128, 22.794], [0.379, 8.862, 19.17], [8.618, 2.469, 14.231], [0.761, 3.286, 14.774], [3.745, 3.939, 21.269], [0.245, 9.189, 21.272], [3.737, 6.489, 18.878], [8.572, 9.016, 13.139], [0.246, 2.566, 22.739], [7.244, 0.127, 22.799], [1.995, 2.529, 20.784], [7.023, 8.991, 19.193], [1.447, 5.765, 14.538], [3.746, 5.377, 22.797], [0.312, 0.594, 15.663], [8.994, 7.779, 20.788], [5.497, -0.197, 20.98], [2.107, 7.76, 18.538], [5.471, 6.148, 16.918], [5.494, 5.053, 20.981], [7.871, -0.193, 15.594], [7.244, 9.19, 21.274], [5.107, 3.543, 16.865], [1.996, 6.524, 22.368], [3.854, -0.304, 17.293], [0.556, 1.284, 18.546], [1.485, 4.093, 13.012], [8.994, -0.197, 20.985], [9.131, 5.078, 14.709], [5.496, 1.274, 22.368], [7.256, 3.296, 18.967], [8.995, 1.275, 22.369], [5.494, 6.524, 22.37], [7.243, 5.378, 22.794], [3.805, 9.063, 19.051], [10.523, 10.14, 17.525], [3.785, 3.805, 19.12], [0.246, 0.127, 22.795], [1.996, 1.276, 22.368], [9.086, 8.61, 17.322], [7.454, 7.508, 15.125], [1.938, 2.717, 18.681], [7.243, 3.94, 21.269], [9.705, 3.046, 16.739], [0.246, 3.94, 21.269], [2.93, 6.829, 16.439], [5.591, 8.039, 11.915], [5.431, 8.886, 17.046], [9.15, 2.55, 18.622], [1.998, 5.054, 20.978], [7.255, 9.966, 17.39], [3.741, 7.818, 22.74], [8.994, 2.528, 20.786], [3.79, 5.141, 17.354], [6.722, 4.366, 14.71], [1.422, 10.206, 14.531], [9.32, 7.014, 18.616], [3.533, 7.434, 13.864], [0.195, 3.791, 19.195], [3.858, 4.942, 15.022], [4.528, 0.468, 14.225], [5.659, 9.564, 14.225], [9.957, 7.624, 13.402], [3.148, -0.042, 15.25], [5.103, 3.643, 15.067], [10.008, 2.118, 15.218], [2.007, 4.021, 17.125], [8.701, 0.683, 18.107], [0.873, 5.238, 11.543], [0.824, 6.437, 17.765], [7.385, 9.148, 14.429], [1.942, 9.382, 17.268], [4.609, 8.564, 13.154], [3.906, 10.195, 12.676], [0.668, 2.614, 12.053]]}, "run_times": ["melt and quench of 2 cells with the learned potential PET-MAD, 64 runs (165 atoms): 3,810 to 7,407 s each on 4 vCPUs (AMD EPYC).", "r²SCAN relaxation, 127 runs (165 atoms): 298 to 1,766 s each on 16 vCPUs (AMD EPYC, Intel Xeon).", "HSE06 single point, 4 runs (165 atoms): 636 to 881 s each on 16 vCPUs (AMD EPYC, Intel Xeon)."]}